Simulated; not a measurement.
{"formula": "SrCaAu2", "space_group": "Amm2", "property": "plasma frequency and Fermi velocity", "method": {"name": "r²SCAN", "program": "The DFT code and BoltzTraP2 26.3.1", "known_error": "In our tests on 28 metals, its plasma frequencies missed the measured ones by 13% in the median and were mostly too high, most of all in the magnets Fe and FeSn, at 1.7 and 2.6 times the measured."}, "notes": ["BoltzTraP2 interpolated the bands from 318 irreducible k-points. The sums over the Fermi surface are at 300 K, without spin–orbit coupling. The plasma frequency is Drude's, unscreened. All electrons are taken to have one mean free path λ, which isn't calculated. Correlations that make electrons heavier are left out."], "values": {"plasma_frequency_eV": 4.34, "rms_fermi_velocity_1e5_m_per_s": 5.42, "resistivity_times_mean_free_path_1e-16_ohm_m2": 16.4, "lowest_plasma_frequency_eV": 3.88, "highest_plasma_frequency_eV": 5.13, "resistivity_times_mean_free_path_along_best_axis_1e-16_ohm_m2": 13.0, "resistivity_times_mean_free_path_along_worst_axis_1e-16_ohm_m2": 19.6}, "structure": {"cell": {"a": 4.658, "b": 4.155, "c": 11.317}, "sites": [["Sr", "2a", 0, 0, 0], ["Ca", "2b", 0.5, 0, 0.2782], ["Au", "2a", 0, 0, 0.721], ["Au", "2b", 0.5, 0, 0.5652]], "relaxed_in": "r²SCAN", "starting_structure": "a calculated one from the Alexandria database"}, "ground_state": {"method": "r²SCAN", "program": "dft", "energy_above_hull_meV_per_atom": 18, "magnetic_order": "none"}, "notes_on_the_results": {"notes": ["The plasma frequency is 5.13 eV along a, 3.88 along b and 3.88 along c, with a root mean square of 4.34. On their own k-mesh, these sums have 0.67 states per eV and atom at the Fermi level.", "The resistivity times λ is 13.0 × 10⁻¹⁶ Ω m² along a, 18.0 along b and 19.6 along c, with a harmonic mean of 16.4."]}, "run_times": {"this_property": ["r²SCAN single point with band energies, 3 runs (4 atoms, 420 k-points): from 21 s (bands at 132 k-points) to 38 s (bands at 320 k-points) on 4 vCPUs (AMD EPYC), summing to 80 s.", "BoltzTraP2, band interpolation and Boltzmann transport, 2 runs (4 atoms, 4 bands): 9 s (132 irreducible k-points) and 9 s (318 irreducible k-points) on 4 vCPUs (AMD EPYC).", "Together these used 6.5 vCPU-minutes."]}}